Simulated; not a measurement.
{"formula": "YCoSn3", "space_group": "Cmmm", "property": "Bader charges", "method": {"name": "r²SCAN, with Bader's analysis of the density", "program": "our DFT code", "known_error": "In our tests on over 100 crystals, our DFT code's and VASP's mean charges of an element differed by 0.01 e in the median, and by about 0.3 e at most, in perchlorates, where our DFT code's match a calculation with all the electrons."}, "notes": ["Sites are numbered by element in the order of the structure's list, and are given only where an element's atoms differ by 0.05 e or more.", "A Bader charge is not an oxidation state: in a salt it's usually smaller, and in an alloy it also counts how the atoms share the space.", "Our own script averages the atoms' charges, and gives any maximum of the density on a bond between two like atoms of a non-metal or metalloid to those atoms.", "Electrons between the atoms, as in an electride, count as an atom's unless the density has a maximum there.", "The values leave out spin–orbit coupling.", "The remaining notes are on the crystal's structure and ground state.", "r²SCAN puts the magnetic metals Cr, Fe and Co too low in energy beside many of their compounds, so one that has been made can seem unstable, most of all where that element is among its competing phases. r²SCAN puts grey tin, the reference for Sn, about 0.1 eV per atom too far below white tin, the metal (against the real difference in Mehl et al., arXiv:2010.07168). So a metal's formation energy can be about 0.1 eV too high for each Sn atom, as our fit to measured intermetallics also finds, with a wide scatter. That changes its energy above the hull only where elemental Sn is a competing phase."], "caution": "The crystal's structure or ground state is in some doubt; see the notes after the results.", "structure": {"cell": {"a": 4.441, "b": 23.696, "c": 4.384}, "sites": [["Y", "4i", 0, 0.1682, 0], ["Co", "4j", 0, 0.389, 0.5], ["Sn", "4i", 0, 0.4393, 0], ["Sn", "4j", 0, 0.0613, 0.5], ["Sn", "4j", 0, 0.2873, 0.5]], "relaxed_in": "r²SCAN", "starting_structure": "a calculated one from the Alexandria database"}, "values": {"mean_charges_e": {"Y": 1.66, "Co": -0.68, "Sn": -0.32}, "charges_of_unlike_sites_e": {"Sn1": -0.05, "Sn2": -0.09, "Sn3": -0.84}, "mean_basin_volumes_Å3": {"Y": 17.6, "Co": 16.7, "Sn": 27.0}}, "ground_state": {"method": "r²SCAN", "program": "our DFT code", "energy_above_hull_meV_per_atom": 61, "magnetic_order": "antiferromagnetic", "kind_of_order_is_decided_in_this_method": false}, "notes_on_the_results": {"notes": ["The remaining notes are on the crystal's structure and ground state.", "The magnetic order is undecided, since the lowest states are too close to rank with confidence. DFT often gives a metal weak moments that the real one lacks, so this one's may not be real."]}, "run_times": {"this_property": ["Our DFT code, r²SCAN single point with Bader charges (20 atoms, 240 k-points, spin-polarised): 57 s on 16 vCPUs (Intel Xeon)."]}}